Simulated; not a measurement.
{"material": "amorphous SiO₂/largely crystalline HfO₂ with an oxide layer of 75% Ac and 25% Pm", "family": "dipole layers between amorphous silica and largely crystalline hafnia", "design": {"dopant": "Ac", "codopant": "Pm", "share": 25}, "added_cations_1e14_per_cm2": {"Ac": 5.44, "Pm": 1.81}, "method": "Learned potentials made this structure. NEP89 quenched the two films, and PET-MAD relaxed them, and then, with every mass set to 25 u, melted the middle of the stack at 5000 K, held it at 3200 K for 4.5 ps, cooled it to 1400 K in 9 ps and then to 100 K, and relaxed it. r²SCAN in our DFT code at 500 eV (PAW, Γ point, dipole correction) then relaxed it for up to 12 steps, towards 0.12 eV/Å. Atoms tagged 0 stayed where the potentials put them, and those tagged 2 moved as one body. The undoped stacks' and crystalline oxides' values were calculated beforehand in our DFT code, with the same PAW files. A threshold shift is the vacuum step of a blank, which is the same stack with a layer of HfO₂, less this stack's. The learned potential is poor for open 4f shells, so it melted La in place of Pm, and only the DFT relaxation tells the two apart. There Pm is trivalent, with its 4f electrons held in the core, so their levels are left out of the gap.", "check_against_measurements": "This method missed its check: for six elements, differences between mean shifts were 0.32 V off, where 0.25 was allowed and predicting no change gives 0.44. That supports a large change's direction, and not its size. The other quantities are unchecked. No measured shift was compared for Ac. No measured shift was compared for Pm.", "limits": "There is no silicon channel, gate metal or fixed charge, and the layer was put at the interface by hand. The potentials have no explicit long-range electrostatics. PET-MAD's energies favour large dipoles more than r²SCAN's do, so it probably exaggerates differences between layers. The slab's free faces can set its gap. The melt's height is fixed by an assumed volume for each oxide, which the added thickness mostly repeats.", "note": "This is one small glass. Its step scatters from glass to glass by 0.6 to 1.2 V, depending on the layer, so only the mean of many is a prediction. A state's shares are as our DFT code divides it among the atoms, and another division would give other shares.", "caution": "Some of these results are doubtful; see the notes after them.", "zero_of_the_shifts": "The blank only adds HfO₂ to HfO₂, which should shift nothing, yet its vacuum step lies 0.26 ± 0.05 V from that of the stack with no layer, for an unknown cause. So the zero of these shifts is unsure by about that much, and those from the blank were mostly more negative than the measured ones.", "threshold_shift_of_all_cells_V": {"mean": -0.536, "standard_error": 0.059, "cells": 127, "mean_from_the_stack_with_no_layer": -0.267}, "r2SCAN": {"vacuum_step_hafnia_less_silica_eV": -2.134, "slab_gap_eV": 3.836, "highest_filled_state_shares": {"Si": 0.03, "O": 0.96, "Hf": 0.0, "Ac": 0.01, "Pm": 0.0}, "lowest_empty_state_shares": {"Si": 0.0, "O": 0.4, "Hf": 0.6, "Ac": 0.0, "Pm": 0.0}, "threshold_shift_V": 0.742, "largest_force_left_eV_per_angstrom": 0.063, "dopants": {"Ac": {"effective_coordination_number": 5.46, "oxygen_bond_angstrom": 2.533, "share_of_its_oxygens_on_Si": 0.63, "share_of_its_oxygens_on_Hf": 0.33}, "Pm": {"effective_coordination_number": 5.6, "oxygen_bond_angstrom": 2.384, "share_of_its_oxygens_on_Si": 0.5, "share_of_its_oxygens_on_Hf": 0.4}}, "Si_O_Si_bridges": 42, "oxygens_on_one_Si": 13, "O_O_bonds": 0}, "structure_from_the_learned_potentials": {"cell_angstrom": [10.5, 10.5, 30.0], "elements": "Si O O O O O O O O O Si Si O Si O O O O O Si O O Si Si Si O O Si O O O O O Si Si Si Si O O O Si O Si O O Si O Si O O O O O O O Si Si O O Si O Si Si O O Si O O O O O Si Hf Hf O Hf Hf O O O Hf O Hf O O O O O O O O O O O Hf Hf O O O O O O O O O O O Hf O O O Hf O Hf Hf O Hf O O Hf O Hf Hf O O Hf O O Hf O O Hf Hf O Hf O O O Hf O Hf O O Hf Ac Ac O Pm Pm Ac O Ac Ac O O O Ac O O O O O O O", "tags": "01001000000011111010000110011010001111010101011010101011001001100001111011121212221222222221112211222112122112121211121212221112211121211112122111111111111111111111", "positions_angstrom": [[1.001, 0.464, 6.302], [5.932, 9.572, 15.138], [0.733, 9.462, 5.676], [10.414, 1.648, 5.961], [3.512, 0.465, 12.49], [9.079, 9.995, 8.64], [3.467, 5.588, 7.515], [7.79, 6.24, 5.314], [2.524, 7.428, 5.689], [0.857, 7.606, 7.627], [3.625, 1.691, 6.766], [9.263, 5.832, 5.897], [4.148, 5.315, 12.798], [4.818, 1.276, 12.098], [1.614, 5.128, 12.08], [5.479, 8.185, 12.301], [2.994, 7.214, 11.224], [1.061, 4.887, 7.864], [10.184, 1.107, 10.354], [0.24, 6.236, 8.257], [2.949, 3.075, 7.253], [9.174, 3.035, 7.994], [0.988, 7.881, 6.025], [2.832, 6.179, 12.411], [7.855, 5.115, 11.194], [4.939, 6.402, 5.366], [7.831, 2.153, 5.936], [9.506, 2.534, 11.136], [8.023, 4.89, 9.599], [4.55, 7.909, 7.446], [4.869, 2.8, 12.681], [6.599, 3.22, 7.994], [0.977, 0.293, 7.908], [2.572, 4.368, 8.127], [5.411, 4.307, 12.732], [0.054, 10.482, 9.23], [9.094, 6.954, 13.251], [7.214, 9.094, 10.505], [10.41, 6.859, 5.305], [4.617, 9.494, 10.04], [3.802, 6.824, 6.481], [8.077, 2.387, 10.236], [9.294, 2.764, 6.37], [6.286, 4.781, 11.468], [5.089, 1.95, 6.098], [5.648, 8.416, 10.765], [2.563, 4.32, 9.755], [7.906, 3.385, 8.971], [8.754, 4.013, 11.968], [3.947, 0.714, 8.0], [10.16, 8.172, 12.936], [9.305, 6.053, 7.521], [0.693, 9.354, 10.173], [6.349, 5.993, 7.476], [8.323, 6.541, 11.822], [1.168, 4.764, 10.544], [7.565, 9.588, 8.97], [6.233, 4.165, 5.54], [7.91, 7.63, 14.161], [6.339, 5.727, 5.87], [6.504, 0.295, 8.744], [4.956, 0.413, 9.251], [6.577, 0.354, 14.389], [2.498, 0.951, 5.854], [7.126, 8.416, 7.951], [6.422, 2.822, 6.407], [9.533, 4.225, 5.645], [6.182, 0.503, 12.739], [5.695, 7.14, 9.77], [0.226, 3.483, 10.587], [4.934, 1.485, 10.47], [5.906, 7.376, 8.182], [1.936, 3.286, 20.516], [8.686, 3.224, 20.615], [9.986, 3.34, 15.924], [8.823, 7.133, 24.267], [1.877, 8.444, 20.596], [1.819, 8.387, 22.682], [5.312, 9.968, 19.162], [1.822, 0.412, 22.877], [3.572, 9.799, 23.166], [5.322, 8.387, 22.684], [7.21, 5.729, 18.072], [0.075, 5.983, 24.69], [3.572, 3.176, 24.637], [8.822, 5.66, 22.881], [0.072, 8.423, 24.639], [5.32, 3.136, 22.681], [7.068, 3.175, 24.636], [7.071, 8.425, 24.642], [3.573, 0.736, 24.691], [7.368, 1.071, 17.541], [1.474, 1.541, 19.599], [0.038, 9.584, 20.984], [3.572, 4.548, 23.166], [0.072, 9.798, 23.169], [6.44, 1.861, 14.913], [9.122, 1.498, 19.629], [0.072, 3.175, 24.635], [7.071, 0.736, 24.695], [1.822, 3.138, 22.681], [0.029, 4.034, 21.062], [1.597, 4.513, 19.003], [3.573, 5.985, 24.693], [10.101, 0.798, 17.233], [8.821, 8.387, 22.684], [5.324, 0.412, 22.877], [8.897, 2.509, 17.383], [3.524, 9.717, 21.038], [5.321, 5.662, 22.878], [3.58, 4.49, 21.015], [7.071, 9.798, 23.171], [7.388, 3.894, 16.819], [1.823, 7.132, 24.264], [5.325, 3.459, 20.51], [7.106, 4.412, 21.056], [7.193, 0.334, 19.344], [8.821, 0.411, 22.882], [5.463, 4.313, 18.677], [5.322, 1.883, 24.264], [6.771, 1.975, 20.362], [8.822, 1.883, 24.266], [5.321, 7.133, 24.267], [7.07, 5.986, 24.691], [3.876, 1.405, 17.513], [5.207, 8.366, 20.479], [9.104, 4.039, 18.769], [0.072, 0.736, 24.691], [1.823, 1.885, 24.264], [1.878, 9.564, 18.879], [7.148, 9.286, 20.955], [0.102, 0.188, 18.988], [7.07, 4.549, 23.166], [3.436, 7.292, 20.258], [0.073, 4.548, 23.165], [8.185, 10.499, 14.441], [1.201, 6.387, 17.257], [0.37, 7.183, 20.041], [8.95, 8.152, 20.546], [1.825, 5.663, 22.874], [10.367, 5.782, 18.65], [3.568, 8.426, 24.636], [8.821, 3.137, 22.682], [3.429, 0.542, 19.136], [8.164, 8.732, 16.31], [3.511, 5.869, 18.287], [0.403, 6.089, 9.891], [5.154, 2.996, 16.471], [8.383, 3.463, 14.251], [5.435, 7.149, 14.43], [6.243, 4.659, 14.075], [2.063, 9.14, 12.01], [8.782, 10.049, 12.213], [3.828, 2.097, 20.312], [5.907, 6.996, 19.279], [8.986, 6.459, 17.272], [1.269, 5.203, 15.261], [8.478, 6.448, 19.707], [8.802, 9.381, 18.909], [3.554, 4.772, 16.146], [9.686, 5.682, 14.039], [2.52, 6.957, 13.813], [6.41, 6.902, 16.676], [9.459, 1.805, 12.613]]}, "structure_after_r2SCAN": {"cell_angstrom": [10.5, 10.5, 30.0], "elements": "Si O O O O O O O O O Si Si O Si O O O O O Si O O Si Si Si O O Si O O O O O Si Si Si Si O O O Si O Si O O Si O Si O O O O O O O Si Si O O Si O Si Si O O Si O O O O O Si Hf Hf O Hf Hf O O O Hf O Hf O O O O O O O O O O O Hf Hf O O O O O O O O O O O Hf O O O Hf O Hf Hf O Hf O O Hf O Hf Hf O O Hf O O Hf O O Hf Hf O Hf O O O Hf O Hf O O Hf Ac Ac O Pm Pm Ac O Ac Ac O O O Ac O O O O O O O", "tags": "01001000000011111010000110011010001111010101011010101011001001100001111011121212221222222221112211222112122112121211121212221112211121211112122111111111111111111111", "positions_angstrom": [[1.001, 0.464, 6.302], [6.038, 9.76, 15.187], [0.733, 9.462, 5.676], [10.414, 1.648, 5.961], [3.577, 0.544, 12.54], [9.079, 9.995, 8.64], [3.467, 5.588, 7.515], [7.79, 6.24, 5.314], [2.524, 7.428, 5.689], [0.857, 7.606, 7.627], [3.625, 1.691, 6.766], [9.263, 5.832, 5.897], [4.209, 5.341, 12.829], [4.882, 1.327, 12.108], [1.696, 5.132, 12.083], [5.329, 8.228, 12.283], [3.07, 7.104, 11.003], [1.061, 4.887, 7.864], [10.18, 1.182, 10.304], [0.24, 6.236, 8.257], [2.949, 3.075, 7.253], [9.174, 3.035, 7.994], [0.988, 7.881, 6.025], [2.943, 6.198, 12.282], [7.872, 5.186, 11.148], [4.939, 6.402, 5.366], [7.831, 2.153, 5.936], [9.518, 2.598, 11.115], [8.03, 4.906, 9.562], [4.55, 7.909, 7.446], [4.926, 2.857, 12.667], [6.599, 3.22, 7.994], [0.977, 0.293, 7.908], [2.572, 4.368, 8.127], [5.484, 4.35, 12.72], [0.045, 10.51, 9.234], [9.116, 7.001, 13.225], [7.194, 9.114, 10.514], [10.41, 6.859, 5.305], [4.595, 9.508, 10.026], [3.802, 6.824, 6.481], [8.067, 2.409, 10.245], [9.294, 2.764, 6.37], [6.309, 4.846, 11.435], [5.089, 1.95, 6.098], [5.636, 8.431, 10.76], [2.581, 4.316, 9.748], [7.906, 3.385, 8.971], [8.764, 4.077, 11.915], [3.947, 0.714, 8.0], [10.197, 8.196, 12.957], [9.305, 6.053, 7.521], [0.618, 9.408, 10.242], [6.349, 5.993, 7.476], [8.35, 6.605, 11.778], [1.205, 4.794, 10.548], [7.565, 9.588, 8.97], [6.233, 4.165, 5.54], [7.921, 7.654, 14.137], [6.339, 5.727, 5.87], [6.504, 0.295, 8.744], [4.963, 0.43, 9.252], [6.699, 0.506, 14.374], [2.498, 0.951, 5.854], [7.126, 8.416, 7.951], [6.422, 2.822, 6.407], [9.533, 4.225, 5.645], [6.256, 0.594, 12.745], [5.712, 7.152, 9.77], [0.253, 3.524, 10.586], [4.957, 1.5, 10.468], [5.906, 7.376, 8.182], [2.279, 3.724, 20.467], [9.028, 3.627, 20.565], [10.178, 3.563, 15.728], [9.167, 7.56, 24.224], [2.244, 8.896, 20.527], [2.163, 8.814, 22.639], [5.651, 10.394, 19.118], [2.166, 0.84, 22.834], [3.916, 10.226, 23.123], [5.666, 8.814, 22.641], [7.506, 6.044, 18.104], [0.419, 6.41, 24.647], [3.916, 3.604, 24.594], [9.166, 6.088, 22.838], [0.416, 8.85, 24.596], [5.664, 3.564, 22.638], [7.412, 3.602, 24.594], [7.415, 8.853, 24.599], [3.917, 1.163, 24.648], [7.737, 1.45, 17.513], [1.822, 1.986, 19.561], [0.393, 9.996, 20.966], [3.916, 4.975, 23.123], [0.416, 10.225, 23.126], [6.636, 2.034, 14.897], [9.459, 1.841, 19.731], [0.417, 3.602, 24.592], [7.415, 1.163, 24.652], [2.166, 3.565, 22.638], [0.367, 4.468, 21.031], [1.935, 4.933, 18.964], [3.917, 6.413, 24.65], [10.506, 1.288, 17.255], [9.165, 8.815, 22.641], [5.668, 0.839, 22.834], [9.207, 2.902, 17.297], [3.861, 10.159, 21.019], [5.665, 6.089, 22.834], [3.924, 4.917, 20.994], [7.416, 10.225, 23.128], [7.662, 4.219, 16.782], [2.168, 7.56, 24.221], [5.653, 3.879, 20.451], [7.443, 4.831, 21.011], [7.556, 0.748, 19.305], [9.165, 0.838, 22.838], [5.75, 4.693, 18.612], [5.667, 2.31, 24.221], [7.104, 2.419, 20.283], [9.166, 2.311, 24.223], [5.665, 7.56, 24.224], [7.414, 6.414, 24.648], [4.254, 1.949, 17.496], [5.558, 8.804, 20.433], [9.465, 4.398, 18.712], [0.417, 1.163, 24.648], [2.167, 2.312, 24.221], [2.246, 10.024, 18.823], [7.501, 9.733, 20.935], [0.447, 0.62, 18.969], [7.414, 4.976, 23.123], [3.79, 7.756, 20.129], [0.417, 4.976, 23.122], [8.298, 10.597, 14.385], [1.462, 6.67, 17.109], [0.74, 7.658, 19.906], [9.31, 8.566, 20.479], [2.169, 6.09, 22.831], [10.705, 6.189, 18.585], [3.912, 8.854, 24.593], [9.165, 3.564, 22.639], [3.786, 1.012, 19.059], [8.253, 8.937, 16.224], [3.851, 6.308, 18.12], [0.407, 6.097, 9.888], [5.521, 3.449, 16.331], [8.53, 3.562, 14.134], [5.452, 7.192, 14.467], [6.36, 4.679, 14.049], [2.304, 9.143, 11.888], [8.93, 10.089, 12.119], [4.164, 2.519, 20.302], [6.336, 7.409, 19.356], [9.222, 6.773, 17.237], [1.419, 5.37, 15.102], [8.88, 6.824, 19.708], [9.147, 9.773, 18.858], [3.967, 5.213, 15.982], [9.725, 5.699, 13.96], [2.631, 7.104, 13.616], [6.514, 7.084, 16.752], [9.493, 1.912, 12.605]]}, "notes_on_the_results": {"known_limit": "Where our DFT code holds a lanthanide's 4f shell in the core, it uses pslibrary's PAW files with an added f projector. That projector was set by agreement with VASP, so a repeat in VASP isn't wholly independent. "}, "run_times": ["melt and quench of 2 cells with the learned potential PET-MAD, 64 runs (164 atoms): 2,032 to 6,404 s each on 4 vCPUs (AMD EPYC, Intel Xeon).", "r²SCAN relaxation in our DFT code, 127 runs (164 atoms): 385 to 2,608 s each on 16 vCPUs (AMD EPYC, Intel Xeon).", "HSE06 single point in our DFT code, 4 runs (164 atoms): 927 to 1,540 s each on 16 vCPUs (AMD EPYC)."]}